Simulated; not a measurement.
{"formula": "NiTeSe4", "space_group": "C2/m", "property": "plasma frequency and Fermi velocity", "method": {"name": "r²SCAN+rVV10", "program": "The DFT code and BoltzTraP2 26.3.1", "known_error": "In our tests on 28 metals, its plasma frequencies missed the measured ones by 13% in the median and were mostly too high, most of all in the magnets Fe and FeSn, at 1.7 and 2.6 times the measured."}, "notes": ["BoltzTraP2 interpolated the bands from 794 irreducible k-points. The sums over the Fermi surface are at 300 K, without spin–orbit coupling. The plasma frequency is Drude's, unscreened. All electrons are taken to have one mean free path λ, which isn't calculated. Correlations that make electrons heavier are left out.", "These are the figures of the magnetic order that is given, and can change much with that order.", "The remaining notes are on the crystal's structure and ground state.", "Without a U, r²SCAN+rVV10 can turn an insulating sulfide or selenide with moments into a metal, as r²SCAN did GaV₄S₈ in our tests, though most such metals had no gap in HSE06 either."], "caution": "The crystal's structure or ground state is in some doubt; see the notes after the results.", "values": {"plasma_frequency_eV": 2.39, "rms_fermi_velocity_1e5_m_per_s": 3.36, "resistivity_times_mean_free_path_1e-16_ohm_m2": 31.0, "lowest_plasma_frequency_eV": 1.94, "highest_plasma_frequency_eV": 2.82, "resistivity_times_mean_free_path_along_best_axis_1e-16_ohm_m2": 22.7, "resistivity_times_mean_free_path_along_worst_axis_1e-16_ohm_m2": 42.2, "spin_polarisation_of_current_percent": 44}, "structure": {"cell": {"a": 11.458, "b": 3.695, "c": 6.542, "beta": 100.43}, "sites": [["Ni", "2a", 0, 0, 0], ["Te", "2d", 0, 0.5, 0.5], ["Se", "4i", 0.1364, 0, 0.3302], ["Se", "4i", 0.3794, 0, 0.0895]], "relaxed_in": "r²SCAN+rVV10", "starting_structure": "a calculated one from the Open Quantum Materials Database"}, "ground_state": {"method": "r²SCAN+rVV10", "program": "dft", "energy_above_hull_meV_per_atom": 109, "magnetic_order": "ferromagnetic", "kind_of_order_is_decided_in_this_method": false}, "notes_on_the_results": {"notes": ["The plasma frequency is 2.82 eV along a, 2.33 along b and 1.94 normal to the ab plane, with a root mean square of 2.39.", "The resistivity times λ is 22.7 × 10⁻¹⁶ Ω m² at 2° from a, 34.5 along b and 42.2 at 2° from the normal to the ab plane, with a harmonic mean of 31.0.", "The mean plasma frequency is 2.03 eV for the majority spin and 1.27 eV for the minority spin, which add in squares. In these sums the two spins have 0.33 and 0.11 states per eV and atom, with root-mean-square velocities of 3.30 and 3.50 × 10⁵ m/s. With one relaxation time, the current's spin polarisation is 44%, in favour of the majority spin.", "The remaining notes are on the crystal's structure and ground state.", "The crystal's relaxation began in space group P-1 with 6 atoms in the primitive cell, and ended within 0.03 Å of the higher symmetry of space group C2/m.", "The magnetic order is undecided, since the lowest states are too close to rank with confidence. DFT often gives a metal weak moments that the real one lacks, so this one's may not be real."]}, "run_times": {"this_property": ["r²SCAN+rVV10 single point with band energies, 3 runs (6 atoms, 702 k-points, spin-polarised): from 30 s (bands at 274 k-points) to 43 s (bands at 794 k-points) on 16 vCPUs (AMD EPYC), summing to 1.8 min.", "BoltzTraP2, band interpolation and Boltzmann transport, 2 runs (6 atoms, 8 bands): 4 s (274 irreducible k-points) and 5 s (794 irreducible k-points) on 4 vCPUs (AMD EPYC).", "Together these used 29 vCPU-minutes."]}}